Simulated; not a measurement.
{"step": "CF3CCHC(CF2)O* → CF2CCHC(CF2)O* + F*", "face": "θ-CuAl₂(001)", "about": "Part of a network of reactions for the thermal atomic layer deposition of CuAl2 on itself. The slab was cut from the crystal at rev-vdW-DF2's lattice (a = 6.044, c = 4.870 Å), and is 7.1 Å thick, with its lowest 55% of atoms held and Al outermost. In rev-vdW-DF2 it had the lowest surface energy of 29 endings of 9 low-index faces that aren't polar, each in its smallest cell, at chemical potentials midway between those of the film's equilibria with its two neighbouring solids. In rev-vdW-DF2's tests of this slab with Cl, CO and an adatom, a finer k-mesh than the energies' moved an energy of adsorption by up to 0.07 eV (5.8%), a wider cell (where the site was the same) by 0.02 eV (1.8%), and more held layers by 0.10 eV (8.0%), where the percentages are of those energies' mean size. The film is taken to be this form of the crystal, though it may grow in another, or be amorphous.", "method": "Plane-wave PAW DFT in our DFT code. rev-vdW-DF2 made the structures and vibrations, from starts that learned potentials proposed, and r²SCAN+rVV10, optB88-vdW and RPBE are single points on those structures. optB88-vdW is close kin to rev-vdW-DF2, so their agreement shows little, and RPBE has no dispersion, so it binds large fragments too weakly. A star marks what is adsorbed. Each fragment is alone in its cell on a clean face, where a film that grows is crowded and rough. Energies are electronic, with no zero-point energy unless they say so. The slab is Al80Cu30, with its lowest 60 atoms held, in a cell of 1.83 nm² by 25 Å, with a dipole correction. Its k-mesh is 2×2 shifted for structures and 3×3 for energies, which are extrapolated from a Gaussian smearing of 0.2 eV. Each energy had a search for lower electronic states. rev-vdW-DF2's also tested for a magnet, and the other methods have spin only where it found one. Wavenumbers are with the slab held still, so by the reduced mass the stretch of a bond to one of its atoms is too low, by up to about half where that atom is much the lighter. Reactants and products are each at their lowest found, and apart, from runs that aren't among those timed here. Atoms count as bonded within 1.22 times the sum of their covalent radii plus 0.1 Å, and hollows of different stacking aren't told apart.", "search": "The learned potential PET-MAD began 54 scans and 120 guesses with the bonds half made, and refined the lowest, which it also tried at 72 other places. Another learned potential climbed from 32 copies of the lowest tops. A second search began from a low pose of CF3CCHC(CF2)O* that DFT had relaxed. DFT tried 4 of the lowest paths, and a lower one may exist. Moves between sites and conformers are taken to be faster than the step. One calculator jumped between all these structures, which is the likely cause of any warning on its trajectory's energy. This is a second and harder search, whose top is given in place of the first one's.", "known_errors": ["Against 15 barriers of small molecules on Ru, Rh, Ir and NiAl, derived from measurements (three are those of functionals that match molecular beams, one of them RPBE), the mean absolute error was 0.41 eV (46% of the mean size) in rev-vdW-DF2, 0.50 (55%) in r²SCAN+rVV10, 0.35 (39%) in optB88-vdW and 0.16 (18%) in RPBE. On average rev-vdW-DF2 put the 7 from the gas 0.56 eV (77%) too low, the 5 splittings on the surface 0.29 eV (31%) too low and the 3 recombinations 0.28 eV (22%) too high. In rev-vdW-DF2, 29 differences between them of over 0.2 eV (0.87 on average) were 58% off, and 86% had the right sign. So rev-vdW-DF2 missed our pass mark (0.2 eV and 25%, with differences under 50% off and 85% right in sign). RPBE met it. Trends between faces are barely tested. No measured case had a halogen, a precursor or a large ligand, or was on Mo or a silicide.", "A random 162 steps were searched again on PET-MAD alone, about three times as hard and from another seed. In rev-vdW-DF2 its top was over 0.1 eV lower (about 14% of a typical barrier) in 24, and that much higher in 11. Only 10 of the lower ones were converged saddles that lead to the products, and those were at most 0.5 eV lower.", "As a test of the program alone, VASP made r²SCAN+rVV10 single points on the same structures for 1099 steps of smaller fragments without spin. Its barriers differed from our DFT code's by a mean 0.004 eV (0.6% of their mean size), and by at most 0.03."], "outcome": "The top is a saddle that was converged on DFT's forces, with a negative curvature along its mode. DFT relaxations from its two sides gave the structures before and after it. Those could stop at 0.05 eV/Å, so either may be a shelf and no true minimum.", "top_above_the_reactants_eV": {"rev-vdW-DF2": 0.3, "r²SCAN+rVV10": 0.32, "optB88-vdW": 0.28, "RPBE": 0.33, "range": "0.05 eV, 16% of their mean size (0.04 eV without RPBE)"}, "reaction_energy_eV": {"rev-vdW-DF2": -1.28, "r²SCAN+rVV10": -1.03, "optB88-vdW": -1.44, "RPBE": -1.37, "range": "0.41 eV, 32% of their mean size (0.41 eV without RPBE)", "signs": "agree"}, "rates": {"about": "By transition-state theory, at kT/h over the highest in free energy of the top and the two sides, with no tunnelling, diffusion or count of equivalent paths. Where two fragments meet, a constant is per site, and is to be multiplied by both coverages. The adsorbate's atoms vibrate harmonically on a rigid slab, with imaginary modes and those under 50 cm⁻¹ raised to that, which understates the entropy of what is loosely bound.", "°C": [200, 300, 400], "forward": {"rev-vdW-DF2_zero_point_change_to_the_top_eV": -0.01, "rev-vdW-DF2_prefactor_over_the_top_at_300_°C_per_s": "1.6e+12", "log10_rate_constant_per_s": {"rev-vdW-DF2": [9.0, 9.6, 10.0], "r²SCAN+rVV10": [8.8, 9.4, 9.9], "optB88-vdW": [9.3, 9.8, 10.2], "RPBE": [8.8, 9.4, 9.8], "range": [0.5, 0.4, 0.4], "range_without_RPBE": [0.5, 0.4, 0.3]}}, "backward": {"rev-vdW-DF2_zero_point_change_to_the_top_eV": 0.05, "rev-vdW-DF2_prefactor_over_the_top_at_300_°C_per_s": "8.6e+11", "log10_rate_constant_per_s": {"rev-vdW-DF2": [-5.4, -2.4, -0.3], "r²SCAN+rVV10": [-3.0, -0.4, 1.4], "optB88-vdW": [-6.9, -3.6, -1.4], "RPBE": [-6.7, -3.5, -1.2], "range": [3.9, 3.2, 2.8], "range_without_RPBE": [3.9, 3.2, 2.8]}}}, "in_rev-vdW-DF2": {"apart": {"CF3CCHC(CF2)O*": "O to 2 Al; C to 1 Al (×2); C to 2 Al; F to 1 Al", "F*": "F to 1 Al", "CF2CCHC(CF2)O*": "O to 2 Al; C to 1 Al (×3); C to 2 Al"}, "along_the_path": {"before": {"eV_against_the_top_on_the_structures_mesh": -0.31, "parting_C6–F9_Å": 1.36, "bonded": "O to 2 Al; C to 1 Al (×2); C to 2 Al; F to 1 Al"}, "top": {"eV_against_the_top_on_the_structures_mesh": 0.0, "parting_C6–F9_Å": 1.58, "bonded": "O to 2 Al; C to 1 Al (×2); C to 2 Al; F to 1 Al"}, "after": {"eV_against_the_top_on_the_structures_mesh": -0.98, "parting_C6–F9_Å": 2.83, "bonded": "O to 2 Al; C to 1 Al (×2); C to 2 Al; F to 1 Al"}}, "at_the_top": {"bonds_to_the_slab_Å": {"O1–Al(s)": [1.99, 2.13], "C3–Al(s)": [2.22], "C5–Al(s)": [2.02, 2.08], "F9–Al(s)": [2.14], "C10–Al(s)": [2.18]}, "own_bonds_Å": {"O1–C2": 1.33, "C2–C3": 1.42, "C3–C5": 1.52, "C5–C6": 1.45, "C6–F7": 1.33, "C6–F8": 1.35, "C6–F9": 1.58, "C2–C10": 1.48, "C10–F11": 1.39, "C10–F12": 1.38}, "bader_charge_e": -3.31, "bader_charges_e": {"O1": -1.38, "C2": 0.59, "C3": -0.36, "C5": -1.06, "C6": 1.44, "F7": -0.63, "F8": -0.66, "F9": -0.65, "C10": 0.63, "F11": -0.64, "F12": -0.65}, "work_function_eV": {"clean": 4.06, "with_it": 4.46}, "largest_move_of_a_slab_atom_Å": 0.83, "wavenumbers_cm-1": "127i 67 73 92 113 146 170 185 201 236 257 283 353 364 398 400 480 489 513 570 601 677 699 715 801 856 913 980 1019 1039 1131 1178 1239 1283 1376 2997", "structure_Å": "O1 0.00 0.00 1.72; C2 1.16 0.52 2.12; C3 2.34 -0.24 1.96; H4 3.19 0.06 2.59; C5 2.18 -1.69 1.53; C6 1.74 -2.56 2.60; F7 1.86 -2.16 3.87; F8 2.08 -3.87 2.54; F9 0.17 -2.69 2.45; C10 1.14 1.98 2.33; F11 0.04 2.39 3.06; F12 2.26 2.41 3.02; Al(s) 0.32 -1.62 0.61; Al(s) -1.31 0.70 0.19; Al(s) 3.05 0.70 0.07; Al(s) 3.34 -2.41 0.04; Al(s) 0.98 2.81 0.32"}}, "notes": ["Whatever has over nine atoms other than H is in a wider cell than the rest. Each energy is taken against its own cell's clean slab."], "notes_on_the_results": {"doubts": ["The top moves an atom of the slab by 0.83 Å, so it doesn't simply lie on the face as that was cut."]}, "run_times": ["a search for a fragment's poses with the learned potential PET-MAD (122 atoms): 5,154 s on 16 vCPUs (Intel Xeon Platinum 8488C).", "a search for a step's saddles with the learned potential PET-MAD, 2 runs (122 atoms): 3,851 to 6,421 s each on 16 vCPUs (AMD EPYC 9755, Intel Xeon 6975P-C).", "rev-vdW-DF2 search for a saddle and its ends in our DFT code, with the learned potential PET-MAD choosing the steps, 3 runs (122 atoms): 1,210 to 2,393 s each on 16 vCPUs (AMD EPYC 9755).", "rev-vdW-DF2 relaxation of a slab in our DFT code (110 atoms): 31 s on 16 vCPUs (AMD EPYC).", "rev-vdW-DF2 single point on a slab in our DFT code, with a search for lower electronic states, 3 runs (110 to 122 atoms): 31 to 540 s each on 16 vCPUs (AMD EPYC, AMD EPYC 9755).", "r²SCAN+rVV10 single point on a slab in our DFT code, with a search for lower electronic states, 2 runs (110 to 122 atoms): 165 to 456 s each on 16 vCPUs (AMD EPYC, AMD EPYC 9755).", "optB88-vdW single point on a slab in our DFT code, with a search for lower electronic states, 2 runs (110 to 122 atoms): 66 to 173 s each on 16 vCPUs (AMD EPYC, AMD EPYC 9755).", "RPBE single point on a slab in our DFT code, with a search for lower electronic states, 2 runs (110 to 122 atoms): 41 to 137 s each on 16 vCPUs (AMD EPYC, AMD EPYC 9755).", "searches for saddles and their ends with a learned potential, and not DFT (122 atoms): 28 s on one shared H100.", "rev-vdW-DF2 force constants of an adsorbate by finite differences in our DFT code, 2 runs (122 atoms): 1,386 to 1,626 s each on 16 vCPUs (AMD EPYC 9755, Intel Xeon 6975P-C)."]}